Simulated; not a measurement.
{"material": "amorphous SiO₂/largely crystalline HfO₂ with an oxide layer of 50% Al and 50% Ra", "family": "dipole layers between amorphous silica and largely crystalline hafnia", "design": {"dopant": "Ra", "codopant": "Al", "share": 50}, "added_cations_1e14_per_cm2": {"Al": 3.63, "Ra": 3.63}, "method": "Learned potentials made this structure. NEP89 quenched the two films, and PET-MAD relaxed them, and then, with every mass set to 25 u, melted the middle of the stack at 5000 K, held it at 3200 K for 4.5 ps, cooled it to 1400 K in 9 ps and then to 100 K, and relaxed it. r²SCAN at 500 eV (PAW, Γ point, dipole correction) then relaxed it for up to 12 steps, towards 0.12 eV/Å. Atoms tagged 0 stayed where the potentials put them, and those tagged 2 moved as one body. The undoped stacks' and crystalline oxides' values were calculated beforehand in the DFT code, with the same PAW files. A threshold shift is the vacuum step of a blank, which is the same stack with a layer of HfO₂, less this stack's.", "check_against_measurements": "This method missed its check: for six elements, differences between mean shifts were 0.32 V off, where 0.25 was allowed and predicting no change gives 0.44. That supports a large change's direction, and not its size. The other quantities are unchecked. Measured with Al alone, in other stacks: +40 mV for each 10¹⁴/cm² (Suarez-Segovia et al., IEEE Electron Device Letters), and +0.12 V for 0.56 nm of its oxide (Zheng et al., IEEE Transactions on Electron Devices, 2022). No measured shift was compared for Ra.", "limits": "There is no silicon channel, gate metal or fixed charge, and the layer was put at the interface by hand. The potentials have no explicit long-range electrostatics. PET-MAD's energies favour large dipoles more than r²SCAN's do, so it probably exaggerates differences between layers. The slab's free faces can set its gap. The melt's height is fixed by an assumed volume for each oxide, which the added thickness mostly repeats.", "note": "This is one small glass. Its step scatters from glass to glass by 0.6 to 1.2 V, depending on the layer, so only the mean of many is a prediction. A state's shares are as the DFT code divides it among the atoms, and another division would give other shares.", "zero_of_the_shifts": "The blank only adds HfO₂ to HfO₂, which should shift nothing, yet its vacuum step lies 0.26 ± 0.05 V from that of the stack with no layer, for an unknown cause. So the zero of these shifts is unsure by about that much, and those from the blank were mostly more negative than the measured ones.", "threshold_shift_of_all_cells_V": {"mean": -0.494, "standard_error": 0.077, "cells": 127, "mean_from_the_stack_with_no_layer": -0.227}, "r2SCAN": {"vacuum_step_hafnia_less_silica_eV": -0.015, "slab_gap_eV": 3.496, "highest_filled_state_shares": {"O": 0.95, "Si": 0.0, "Hf": 0.03, "Al": 0.01, "Ra": 0.02}, "lowest_empty_state_shares": {"O": 0.64, "Si": 0.09, "Hf": 0.04, "Al": 0.09, "Ra": 0.14}, "threshold_shift_V": -0.869, "largest_force_left_eV_per_angstrom": 0.315, "dopants": {"Al": {"effective_coordination_number": 3.93, "oxygen_bond_angstrom": 1.781, "share_of_its_oxygens_on_Si": 0.33, "share_of_its_oxygens_on_Hf": 0.58}, "Ra": {"effective_coordination_number": 4.57, "oxygen_bond_angstrom": 2.733, "share_of_its_oxygens_on_Si": 0.15, "share_of_its_oxygens_on_Hf": 0.8}}, "Si_O_Si_bridges": 44, "oxygens_on_one_Si": 8, "O_O_bonds": 0}, "structure_from_the_learned_potentials": {"cell_angstrom": [10.5, 10.5, 30.0], "elements": "O Si O O O O Si O O O Si O O Si O O Si Si Si O O Si O O O Si Si O Si O O O Si O O Si Si O O Si O Si O Si O O O O Si Si O O Si O O Si O O Si O O O O O O O Si O O O Si O O O Hf O O O O O Hf O O Hf O O Hf O O O Hf O O O Hf O O O Hf O Hf O O O O O O O O O O O Hf O O Hf Hf Hf O O Hf O O Hf Hf Hf Hf Hf Hf Hf O O O Hf Hf Hf O O O O O O Hf O Al O Al Al O O Ra Ra Ra O O O Al O O O Ra O", "tags": "010010001011001101110100101100110100100110001000000100100001011101101111112212221112112212212112212111222112122222112122222121222111111121111212111111111111111111", "positions_angstrom": [[7.891, 5.193, 6.602], [9.284, 1.988, 10.807], [6.822, 0.282, 8.332], [1.609, 0.13, 8.283], [2.141, 1.182, 10.433], [0.536, 1.276, 6.161], [8.693, 3.921, 7.266], [8.406, 7.182, 8.304], [2.34, 8.911, 11.523], [0.491, 7.145, 8.196], [8.925, 4.807, 10.326], [7.834, 1.813, 10.135], [2.058, 3.404, 5.652], [9.74, 7.282, 9.242], [9.927, 6.043, 10.259], [6.9, 9.064, 10.41], [4.563, 2.6, 8.541], [1.142, 7.901, 11.002], [3.744, 8.084, 11.697], [7.608, 5.53, 10.952], [5.439, 8.671, 8.036], [10.153, 6.977, 13.649], [3.94, 5.146, 5.514], [1.858, 6.798, 5.923], [1.999, 6.776, 10.161], [4.308, 0.776, 6.212], [7.532, 6.258, 12.412], [4.838, 0.772, 14.678], [6.03, 9.64, 9.186], [7.02, 7.79, 6.129], [6.656, 0.13, 12.615], [6.438, 2.444, 13.314], [7.302, 1.797, 8.598], [10.345, 8.511, 10.159], [4.41, 7.724, 5.768], [0.564, 7.515, 6.6], [6.466, 9.133, 11.973], [9.622, 7.086, 5.972], [4.414, 2.258, 5.464], [3.765, 1.081, 10.66], [0.746, 6.155, 14.522], [1.221, 1.483, 9.085], [6.127, 2.892, 8.639], [3.434, 6.524, 6.25], [4.911, 8.949, 12.418], [3.928, 3.719, 7.586], [5.436, 10.142, 5.855], [4.317, 1.161, 7.804], [8.194, 6.815, 6.723], [3.628, 3.622, 5.998], [8.135, 2.38, 7.314], [4.115, 5.218, 10.395], [0.884, 2.815, 6.582], [3.536, 6.479, 7.86], [10.227, 1.565, 9.594], [1.424, 10.497, 6.661], [8.848, 4.271, 8.827], [2.868, 0.084, 5.924], [5.616, 8.594, 6.419], [9.456, 3.571, 11.241], [0.703, 9.109, 6.342], [7.276, 7.856, 12.554], [4.14, 1.218, 12.231], [4.764, 10.43, 10.032], [10.112, 3.799, 6.493], [4.111, 2.538, 10.057], [3.492, 6.458, 9.523], [1.507, 2.741, 8.098], [4.328, 7.722, 10.205], [9.458, 1.152, 12.154], [5.394, 1.09, 13.252], [9.532, 8.252, 14.377], [4.309, 6.046, 18.644], [6.525, 0.478, 20.848], [9.927, 0.49, 23.007], [8.18, 9.874, 22.72], [8.275, 0.973, 18.697], [6.428, 9.552, 24.532], [8.178, 7.151, 22.528], [8.175, 1.901, 22.521], [9.908, 4.805, 18.665], [1.257, 4.112, 19.672], [8.946, 3.194, 17.363], [4.676, 8.405, 24.109], [9.932, 6.161, 20.789], [3.936, 3.061, 18.842], [1.176, 8.406, 24.113], [1.176, 4.628, 22.723], [7.306, 9.141, 17.095], [4.676, 9.875, 22.717], [8.176, 3.152, 24.107], [9.897, 5.28, 16.601], [8.177, 4.626, 22.72], [2.778, 8.148, 20.202], [8.028, 7.074, 20.369], [2.928, 1.859, 24.476], [2.931, 7.111, 24.485], [10.093, 0.35, 16.579], [6.427, 5.74, 23.011], [6.373, 2.908, 20.058], [1.114, 6.725, 16.469], [2.512, 8.088, 16.555], [4.674, 4.627, 22.721], [6.423, 7.112, 24.48], [6.426, 1.86, 24.474], [2.99, 5.644, 20.887], [8.244, 5.843, 18.8], [4.673, 7.152, 22.525], [9.967, 0.91, 20.93], [4.674, 1.901, 22.52], [9.923, 1.858, 24.479], [1.176, 9.876, 22.72], [2.926, 0.49, 23.005], [1.173, 7.154, 22.53], [5.159, 0.313, 18.616], [8.103, 1.972, 20.477], [8.178, 8.404, 24.111], [7.007, 9.838, 18.976], [2.925, 9.552, 24.533], [1.173, 1.903, 22.523], [4.675, 3.152, 24.106], [9.928, 9.551, 24.536], [9.924, 7.109, 24.489], [1.411, 6.744, 20.494], [9.926, 5.742, 23.014], [0.967, 2.205, 20.41], [1.175, 3.154, 24.109], [6.428, 0.489, 23.005], [2.925, 5.742, 23.013], [4.759, 1.606, 20.07], [1.08, 6.294, 18.547], [2.316, 4.84, 16.665], [2.787, 1.149, 20.665], [9.01, 9.296, 16.024], [4.607, 7.078, 20.35], [2.853, 4.663, 18.546], [6.426, 4.3, 24.534], [6.321, 5.977, 20.921], [0.663, 1.715, 18.523], [9.422, 3.378, 20.045], [8.604, 8.821, 19.773], [9.926, 4.299, 24.536], [8.35, 1.624, 13.715], [2.924, 4.3, 24.536], [4.415, 5.314, 12.143], [8.044, 0.222, 14.892], [5.983, 4.053, 13.987], [8.85, 4.088, 15.803], [6.175, 5.508, 12.934], [10.275, 8.1, 17.021], [1.384, 9.676, 18.422], [1.766, 3.618, 14.344], [6.258, 4.334, 17.976], [0.468, 7.331, 12.326], [4.272, 4.098, 13.449], [3.604, 6.777, 12.633], [9.612, 1.587, 17.695], [9.481, 3.009, 14.563], [7.107, 4.234, 15.323], [6.09, 8.169, 19.652], [4.852, 9.083, 15.938], [8.882, 5.955, 13.255]]}, "structure_after_r2SCAN": {"cell_angstrom": [10.5, 10.5, 30.0], "elements": "O Si O O O O Si O O O Si O O Si O O Si Si Si O O Si O O O Si Si O Si O O O Si O O Si Si O O Si O Si O Si O O O O Si Si O O Si O O Si O O Si O O O O O O O Si O O O Si O O O Hf O O O O O Hf O O Hf O O Hf O O O Hf O O O Hf O O O Hf O Hf O O O O O O O O O O O Hf O O Hf Hf Hf O O Hf O O Hf Hf Hf Hf Hf Hf Hf O O O Hf Hf Hf O O O O O O Hf O Al O Al Al O O Ra Ra Ra O O O Al O O O Ra O", "tags": "010010001011001101110100101100110100100110001000000100100001011101101111112212221112112212212112212111222112122222112122222121222111111121111212111111111111111111", "positions_angstrom": [[7.891, 5.193, 6.602], [9.272, 1.966, 10.844], [6.822, 0.282, 8.332], [1.609, 0.13, 8.283], [2.154, 1.165, 10.408], [0.536, 1.276, 6.161], [8.693, 3.921, 7.266], [8.406, 7.182, 8.304], [2.256, 8.771, 11.622], [0.491, 7.145, 8.196], [8.89, 4.775, 10.332], [7.836, 1.813, 10.125], [2.058, 3.404, 5.652], [9.74, 7.282, 9.242], [9.854, 6.043, 10.271], [6.881, 8.961, 10.367], [4.563, 2.6, 8.541], [1.048, 7.762, 11.132], [3.672, 7.963, 11.695], [7.49, 5.398, 10.855], [5.439, 8.671, 8.036], [9.996, 6.65, 13.718], [3.94, 5.146, 5.514], [1.858, 6.798, 5.923], [1.912, 6.674, 10.222], [4.308, 0.776, 6.212], [7.387, 6.032, 12.356], [4.675, 0.114, 14.626], [6.03, 9.64, 9.186], [7.02, 7.79, 6.129], [6.556, 0.002, 12.496], [6.212, 2.12, 13.586], [7.302, 1.797, 8.598], [10.326, 8.454, 10.229], [4.41, 7.724, 5.768], [0.564, 7.515, 6.6], [6.41, 8.972, 11.926], [9.622, 7.086, 5.972], [4.414, 2.258, 5.464], [3.768, 1.037, 10.666], [0.489, 5.727, 14.591], [1.221, 1.483, 9.085], [6.127, 2.892, 8.639], [3.434, 6.524, 6.25], [4.848, 8.845, 12.357], [3.928, 3.719, 7.586], [5.436, 10.142, 5.855], [4.317, 1.161, 7.804], [8.194, 6.815, 6.723], [3.628, 3.622, 5.998], [8.135, 2.38, 7.314], [3.999, 5.132, 10.392], [0.884, 2.815, 6.582], [3.536, 6.479, 7.86], [10.236, 1.548, 9.627], [1.424, 10.497, 6.661], [8.848, 4.271, 8.827], [2.868, 0.084, 5.924], [5.616, 8.594, 6.419], [9.477, 3.554, 11.221], [0.703, 9.109, 6.342], [7.117, 7.633, 12.498], [4.058, 1.085, 12.246], [4.766, 10.397, 10.015], [10.112, 3.799, 6.493], [4.143, 2.495, 10.068], [3.401, 6.387, 9.533], [1.507, 2.741, 8.098], [4.222, 7.657, 10.185], [9.373, 1.121, 12.186], [5.233, 0.757, 13.317], [9.312, 7.777, 14.6], [3.703, 5.513, 18.838], [5.807, 0.011, 20.946], [9.164, 0.043, 23.105], [7.417, 9.427, 22.818], [7.528, 0.584, 18.739], [5.665, 9.105, 24.63], [7.415, 6.703, 22.626], [7.412, 1.454, 22.619], [9.272, 4.409, 18.841], [0.551, 3.498, 19.717], [8.464, 2.802, 17.497], [3.914, 7.958, 24.208], [9.232, 5.767, 20.831], [3.238, 2.57, 18.972], [0.413, 7.959, 24.211], [0.413, 4.181, 22.821], [6.821, 8.733, 17.084], [3.913, 9.428, 22.816], [7.413, 2.705, 24.205], [9.422, 4.951, 16.74], [7.414, 4.178, 22.819], [2.15, 7.881, 20.177], [7.294, 6.629, 20.425], [2.165, 1.412, 24.575], [2.168, 6.664, 24.583], [9.499, 0.07, 16.607], [5.664, 5.292, 23.11], [5.649, 2.474, 20.244], [0.687, 6.324, 16.623], [2.275, 7.457, 16.456], [3.912, 4.18, 22.82], [5.66, 6.664, 24.578], [5.663, 1.413, 24.573], [2.126, 5.373, 20.96], [7.548, 5.406, 18.864], [3.91, 6.705, 22.623], [9.179, 0.437, 21.065], [3.912, 1.454, 22.619], [9.16, 1.411, 24.578], [0.413, 9.429, 22.818], [2.163, 0.043, 23.104], [0.41, 6.707, 22.629], [4.439, -0.111, 18.737], [7.376, 1.511, 20.577], [7.415, 7.957, 24.209], [6.308, 9.389, 18.96], [2.162, 9.105, 24.631], [0.41, 1.456, 22.621], [3.912, 2.705, 24.205], [9.165, 9.104, 24.634], [9.161, 6.662, 24.587], [0.679, 6.64, 20.546], [9.163, 5.295, 23.113], [0.238, 1.662, 20.53], [0.412, 2.707, 24.207], [5.666, 0.042, 23.103], [2.162, 5.295, 23.112], [4.071, 1.165, 20.233], [0.515, 5.812, 18.712], [1.802, 4.388, 16.838], [2.082, 0.651, 20.815], [8.651, 8.881, 16.188], [3.919, 6.667, 20.42], [2.18, 4.215, 18.767], [5.663, 3.853, 24.633], [5.594, 5.581, 21.033], [0.003, 1.013, 18.724], [8.698, 2.919, 20.151], [7.833, 8.394, 19.854], [9.163, 3.852, 24.635], [8.147, 1.197, 13.779], [2.162, 3.853, 24.635], [4.278, 5.126, 12.164], [7.896, -0.43, 14.646], [5.757, 3.811, 14.033], [8.412, 3.737, 15.971], [6.068, 5.217, 12.879], [10.06, 7.87, 17.219], [1.694, 9.612, 18.066], [1.412, 3.282, 14.53], [5.617, 3.804, 18.061], [0.37, 7.204, 12.465], [4.067, 3.95, 13.479], [3.609, 6.666, 12.653], [8.987, 1.132, 17.866], [9.055, 2.667, 14.718], [6.719, 4.098, 15.447], [5.357, 7.722, 19.614], [4.591, 8.14, 15.48], [8.758, 5.695, 13.122]]}, "run_times": ["melt and quench of 2 cells with the learned potential PET-MAD, 64 runs (162 atoms): 1,942 to 4,843 s each on 4 vCPUs (AMD EPYC, Intel Xeon).", "r²SCAN relaxation, 128 runs (162 atoms): 213 to 3,487 s each on 16 vCPUs (AMD EPYC, Intel Xeon).", "HSE06 single point, 4 runs (162 atoms): 489 to 642 s each on 16 vCPUs (AMD EPYC)."]}